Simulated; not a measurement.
{"formula": "WGe2", "space_group": "I4/mmm", "property": "pair of antisites", "of": {"defect": "Ge and W on each other's sites", "charge": 0}, "method": {"name": "r²SCAN supercell, relaxed in a fixed cell", "program": "dft", "known_error": "It wasn't checked against measurement; in our tests larger cells changed it by up to 0.52 eV, and may change it by more where the two atoms aren't neighbours or leave their sites."}, "notes": ["Two nearby atoms of unlike elements, from among Ge and W, were exchanged in a supercell of 48 atoms that repeats every 9.4 Å, and all atoms were relaxed in the fixed cell.", "The values leave out spin–orbit coupling.", "The remaining notes are on the crystal's structure and ground state.", "The measured crystal that matches it was made under high pressure, and may be only metastable at normal pressure.", "A real form can lie above another if it is made at high pressure or temperature. DFT can also misrank two forms, as r²SCAN puts rutile above anatase, and hcp Co above bcc."], "caution": "The crystal's structure or ground state is in some doubt; see the notes after the results.", "values": {"energy_to_exchange_two_nearby_atoms_eV": 4.37}, "structure": {"cell": {"a": 3.323, "c": 8.179}, "sites": [["W", "2a", 0, 0, 0], ["Ge", "4e", 0, 0, 0.3377]], "relaxed_in": "r²SCAN", "starting_structure": "a calculated one from the Materials Project"}, "ground_state": {"method": "r²SCAN", "program": "dft", "energy_above_hull_meV_per_atom": 127, "magnetic_order": "none"}, "notes_on_the_results": {"notes": ["The cheapest pair is Ge–W (2.70 Å), whose exchange takes 4.37 eV.", "The mean distance to the atoms that were nearest to each site goes from 2.72 to 2.82 Å with W on Ge's site (4 W and 6 Ge, which end at 2.48 to 3.22 Å) and from 2.71 to 2.77 Å with Ge on W's site (1 W and 9 Ge, which end at 2.47 to 3.15 Å). Those atoms are each site's nearest before the swap, and needn't be so afterwards. The distances that shorten by 0.4 Å or more, to under 3.6 Å, are 2 Ge–W from 3.32 to 2.85 Å. One W atom moves by 0.7 Å.", "A learned potential (PET-OMat) gave DFT its first guess, and found no other low minimum by pushing the atoms around this pair, leaving aside any in which it goes back. A further pair was relaxed only with that potential, which puts Ge–W (2.76 Å) higher, though it can misrank them.", "The remaining notes are on the crystal's structure and ground state.", "Another structure of this formula, one from the Materials Project in space group Pnma, lies 58 meV per atom below the crystal."]}, "run_times": {"this_property": ["The learned potential PET-OMat, relaxations of a supercell with an antisite pair (48 atoms, 2 defect positions): 38 s on 16 vCPUs (AMD EPYC).", "r²SCAN relaxation in a fixed cell, 2 runs (48 atoms, 3×3×3 k-mesh): 36 s (5 steps) and 37 s (6 steps) on 16 vCPUs (AMD EPYC).", "r²SCAN single point, 3 runs (48 atoms): from 79 s (3×3×3 k-mesh, spin-polarised) to 2.6 min (200 k-points) on 16 vCPUs (AMD EPYC), summing to 5.3 min.", "r²SCAN single point, 2 runs (3 atoms): 7 s (432 k-points) and 13 s (3,200 k-points) on 4 vCPUs (AMD EPYC).", "Together these used 1.9 vCPU-hours.", "Its runs, timed or not, include those on the perfect crystal."]}}